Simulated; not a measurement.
{"formula": "CaSeO4", "space_group": "I4_1/a", "property": "electronic permittivity and Born charges", "method": {"name": "HSE06 perturbation theory, with the ions held, on the structure from r²SCAN", "program": "dft", "known_error": "In our tests of HSE06 on 19 crystals without moments, the electronic permittivity was typically 2% from the measured one, and at worst 35% too low."}, "notes": ["The indices and the reflectance, at normal incidence, hold well below the gap and above the vibrations, and the polarisability is by Clausius and Mossotti's relation. A single permittivity is a mean over directions, and the single index and the reflectance follow from the mean electronic permittivity. The principal indices are listed lowest first, and the birefringence is their spread.", "Tensors have x along a and y in the plane of a and b, and a Born tensor is that of the atom at its site's listed position, with a row for each direction of the field.", "The structure's stability wasn't tested in HSE06.", "The remaining notes are on the crystal's structure and ground state.", "The gap in r²SCAN is typically 20 to 30% too narrow, by our tests."], "structure": {"origin_choice": 2, "cell": {"a": 5.055, "c": 11.631}, "sites": [["Ca", "4a", 0, 0.25, 0.125], ["Se", "4b", 0, 0.25, 0.625], ["O", "16f", 0.1318, 0.0089, 0.7014]], "relaxed_in": "r²SCAN", "starting_structure": "a calculated one from the Materials Project"}, "values": {"electronic_permittivity": 2.99, "refractive_index": 1.73, "principal_refractive_indices": [1.717, 1.737, 1.737], "birefringence": 0.02, "reflectance_below_the_gap": 0.072, "electronic_polarisability_Å3_per_formula_unit": 7.08, "electronic_permittivity_tensor": [[3.02, 0, 0], [0, 3.02, 0], [0, 0, 2.95]], "born_charges_e": [{"site": "Ca", "mean": 2.68, "tensor": [[2.73, -0.06, 0], [0.06, 2.73, 0], [0, 0, 2.58]]}, {"site": "Se", "mean": 3.63, "tensor": [[3.59, 0.12, 0], [-0.12, 3.59, 0], [0, 0, 3.7]]}, {"site": "O", "mean": -1.58, "tensor": [[-1.41, 0.36, -0.17], [0.39, -1.75, 0.38], [-0.17, 0.44, -1.57]]}]}, "ground_state": {"method": "r²SCAN", "program": "dft", "energy_above_hull_meV_per_atom": 0, "magnetic_order": "none"}, "run_times": {"this_property": ["HSE06 single point (12 atoms, 16 k-points): 11 s on 16 vCPUs (Intel Xeon).", "HSE06 DFPT permittivity and Born charges with their ground state, 2 runs (12 atoms): 90 s (16 k-points) and 3.3 min (75 k-points) on 16 vCPUs (AMD EPYC).", "Together these used 80 vCPU-minutes."]}}